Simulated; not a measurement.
{"formula": "Mg3Ag3AuZn2", "space_group": "P-62m", "property": "plasma frequency and Fermi velocity", "method": {"name": "r²SCAN", "program": "The DFT code and BoltzTraP2 26.3.1", "known_error": "In our tests on 28 metals, its plasma frequencies missed the measured ones by 13% in the median and were mostly too high, most of all in the magnets Fe and FeSn, at 1.7 and 2.6 times the measured."}, "notes": ["BoltzTraP2 interpolated the bands from 1952 irreducible k-points. The sums over the Fermi surface are at 300 K, without spin–orbit coupling. The plasma frequency is Drude's, unscreened. All electrons are taken to have one mean free path λ, which isn't calculated. Correlations that make electrons heavier are left out."], "values": {"plasma_frequency_eV": 6.27, "rms_fermi_velocity_1e5_m_per_s": 10.2, "resistivity_times_mean_free_path_1e-16_ohm_m2": 13.7, "lowest_plasma_frequency_eV": 5.65, "highest_plasma_frequency_eV": 6.55, "resistivity_times_mean_free_path_along_best_axis_1e-16_ohm_m2": 12.9, "resistivity_times_mean_free_path_along_worst_axis_1e-16_ohm_m2": 15.7}, "structure": {"cell": {"a": 7.786, "c": 2.938}, "sites": [["Mg", "3f", 0.293, 0, 0], ["Ag", "3g", 0.6185, 0, 0.5], ["Au", "1b", 0, 0, 0.5], ["Zn", "2c", "1/3", "2/3", 0]], "relaxed_in": "r²SCAN", "starting_structure": "a calculated one from the Alexandria database"}, "ground_state": {"method": "r²SCAN", "program": "dft", "energy_above_hull_meV_per_atom": 66, "magnetic_order": "none"}, "notes_on_the_results": {"notes": ["The plasma frequency is 6.55 eV in the ab plane and 5.65 along c, with a root mean square of 6.27. On their own k-mesh, these sums have 0.25 states per eV and atom at the Fermi level.", "The resistivity times λ is 12.9 × 10⁻¹⁶ Ω m² in the ab plane and 15.7 along c, with a harmonic mean of 13.7."]}, "run_times": {"this_property": ["r²SCAN single point with band energies (9 atoms, 325 k-points, bands at 63 k-points): 23 s on 4 vCPUs (AMD EPYC).", "r²SCAN single point with band energies, 9 runs (9 atoms, 325 k-points): from 12 s (bands at 144 k-points) to 35 s (bands at 976 k-points) on 16 vCPUs (AMD EPYC), summing to 3.8 min.", "BoltzTraP2, band interpolation and Boltzmann transport, 5 runs (9 atoms, 6 bands): from 17 s (63 irreducible k-points) to 62 s (1,952 irreducible k-points) on 4 vCPUs (AMD EPYC), summing to 2.2 min.", "Together these used 71 vCPU-minutes."]}}